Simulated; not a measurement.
{"formula": "C16H12Mn3N2O16", "space_group": "P-1", "property": "electric field gradients and quadrupole couplings", "method": {"name": "r²SCAN+rVV10", "program": "dft", "known_error": "In our tests on 74 crystals, none a known magnet or with a U, 83 quadrupole couplings lay typically 10% from the measured ones, but small ones can be far off, and in four salts with nearly degenerate d orbitals Fe's Mössbauer splittings were mostly 1.6 to 3 times too large."}, "notes": ["The gradients are for atoms at rest. Vzz is the tensor's principal value of largest size. A coupling is the size of eQVzz/h, for the isotope's tabulated quadrupole moment Q (Stone, IAEA, INDC(NDS)-0833, 2021). A site's number counts its element's sites in the structure's order.", "The gradients are those of the magnetic state, whose order, uneven filling of the orbitals or slight distortion can give a site a gradient or an asymmetry that the structure's symmetry forbids. Where it makes a site's atoms differ, the largest is given. An NQR line leaves out the hyperfine field of that order, which would split it.", "Our tests had no ²H, and no ¹⁴N in a molecule. Where water or a CH₃, NH₃ or NH₄ group turns, a measured coupling is an average, and can be far smaller.", "The remaining notes are on the crystal's structure and ground state.", "Without a U, the gap in r²SCAN+rVV10 of a compound with moments on an open d shell can be several times too narrow.", "r²SCAN+rVV10 can choose the wrong magnetic order, or give one to a crystal that really has none."], "caution": "Some of these results are doubtful; see the notes after them.", "structure": {"cell": {"a": 6.324, "b": 8.391, "c": 9.785, "alpha": 109.7, "beta": 96.44, "gamma": 100.55}, "sites": [["N", "2i", 0.3136, 0.146, 0.5526], ["H", "2i", 0.0442, 0.3437, 0.1224], ["H", "2i", 0.1297, 0.7949, 0.6374], ["H", "2i", 0.2084, 0.7244, 0.9277], ["H", "2i", 0.2066, 0.8295, 0.216], ["H", "2i", 0.4476, 0.2462, 0.1197], ["H", "2i", 0.5147, 0.6419, 0.9782], ["Mn", "1a", 0, 0, 0], ["Mn", "2i", 0.4299, 0.4393, 0.6733], ["C", "2i", 0.0839, 0.5947, 0.3442], ["C", "2i", 0.1613, 0.788, 0.4181], ["C", "2i", 0.1753, 0.8692, 0.5691], ["C", "2i", 0.2189, 0.8885, 0.3346], ["C", "2i", 0.255, 0.0484, 0.6316], ["C", "2i", 0.2819, 0.1459, 0.7943], ["C", "2i", 0.2907, 0.0677, 0.4066], ["C", "2i", 0.3492, 0.1851, 0.3238], ["O", "2i", 0.0692, 0.7494, 0.9546], ["O", "2i", 0.0997, 0.4776, 0.6425], ["O", "2i", 0.2123, 0.5183, 0.2701], ["O", "2i", 0.2264, 0.0593, 0.872], ["O", "2i", 0.2882, 0.121, 0.1852], ["O", "2i", 0.3625, 0.3079, 0.8398], ["O", "2i", 0.4581, 0.3377, 0.3994], ["O", "2i", 0.4493, 0.654, 0.887]], "relaxed_in": "r²SCAN+rVV10", "starting_structure": "a measured one from the Crystallography Open Database"}, "values": {"sites": {"N": {"Vzz_1e21_V_per_m2": -7.66, "asymmetry": 0.23, "isotope": "14N", "quadrupole_coupling_size_MHz": 3.79, "highest_NQR_line_MHz": 3.05}, "H1": {"Vzz_1e21_V_per_m2": 3.27, "asymmetry": 0.15, "isotope": "2H", "quadrupole_coupling_size_MHz": 0.226, "highest_NQR_line_MHz": 0.178}, "H2": {"Vzz_1e21_V_per_m2": 2.75, "asymmetry": 0.02, "isotope": "2H", "quadrupole_coupling_size_MHz": 0.19, "highest_NQR_line_MHz": 0.144}, "H3": {"Vzz_1e21_V_per_m2": 3.23, "asymmetry": 0.12, "isotope": "2H", "quadrupole_coupling_size_MHz": 0.224, "highest_NQR_line_MHz": 0.175}, "H4": {"Vzz_1e21_V_per_m2": 2.73, "asymmetry": 0.05, "isotope": "2H", "quadrupole_coupling_size_MHz": 0.189, "highest_NQR_line_MHz": 0.144}, "H5": {"Vzz_1e21_V_per_m2": 3.06, "asymmetry": 0.12, "isotope": "2H", "quadrupole_coupling_size_MHz": 0.211, "highest_NQR_line_MHz": 0.165}, "H6": {"Vzz_1e21_V_per_m2": 3.23, "asymmetry": 0.1, "isotope": "2H", "quadrupole_coupling_size_MHz": 0.223, "highest_NQR_line_MHz": 0.173}, "Mn1": {"Vzz_1e21_V_per_m2": 4.58, "asymmetry": 0.61, "Vzz_axis": "towards a neighbouring O", "isotope": "55Mn", "quadrupole_coupling_size_MHz": 36.6, "highest_NQR_line_MHz": 10.3}, "Mn2": {"Vzz_1e21_V_per_m2": -2.72, "asymmetry": 0.54, "Vzz_axis": "towards a neighbouring N", "isotope": "55Mn", "quadrupole_coupling_size_MHz": 21.7, "highest_NQR_line_MHz": 6.2}, "C1": {"Vzz_1e21_V_per_m2": 3.57, "asymmetry": 0.26}, "C2": {"Vzz_1e21_V_per_m2": 3.56, "asymmetry": 0.13}, "C3": {"Vzz_1e21_V_per_m2": 3.45, "asymmetry": 0.14}, "C4": {"Vzz_1e21_V_per_m2": 3.35, "asymmetry": 0.18}, "C5": {"Vzz_1e21_V_per_m2": 2.53, "asymmetry": 0.76}, "C6": {"Vzz_1e21_V_per_m2": 3.5, "asymmetry": 0.27}, "C7": {"Vzz_1e21_V_per_m2": 2.44, "asymmetry": 0.74}, "C8": {"Vzz_1e21_V_per_m2": 3.56, "asymmetry": 0.34}, "O1": {"Vzz_1e21_V_per_m2": -12.9, "asymmetry": 0.71, "isotope": "17O", "quadrupole_coupling_size_MHz": 8.0, "highest_NQR_line_MHz": 2.22}, "O2": {"Vzz_1e21_V_per_m2": -13.3, "asymmetry": 0.5, "isotope": "17O", "quadrupole_coupling_size_MHz": 8.21, "highest_NQR_line_MHz": 2.36}, "O3": {"Vzz_1e21_V_per_m2": -11.9, "asymmetry": 0.68, "isotope": "17O", "quadrupole_coupling_size_MHz": 7.39, "highest_NQR_line_MHz": 2.06}, "O4": {"Vzz_1e21_V_per_m2": -14.3, "asymmetry": 0.51, "isotope": "17O", "quadrupole_coupling_size_MHz": 8.83, "highest_NQR_line_MHz": 2.53}, "O5": {"Vzz_1e21_V_per_m2": -13.0, "asymmetry": 0.62, "isotope": "17O", "quadrupole_coupling_size_MHz": 8.07, "highest_NQR_line_MHz": 2.27}, "O6": {"Vzz_1e21_V_per_m2": -11.4, "asymmetry": 0.62, "isotope": "17O", "quadrupole_coupling_size_MHz": 7.07, "highest_NQR_line_MHz": 1.99}, "O7": {"Vzz_1e21_V_per_m2": -11.5, "asymmetry": 0.67, "isotope": "17O", "quadrupole_coupling_size_MHz": 7.14, "highest_NQR_line_MHz": 2.0}, "O8": {"Vzz_1e21_V_per_m2": -10.4, "asymmetry": 0.95, "isotope": "17O", "quadrupole_coupling_size_MHz": 6.42, "highest_NQR_line_MHz": 1.71}}}, "ground_state": {"method": "r²SCAN+rVV10", "program": "dft", "energy_above_hull_meV_per_atom": 145, "magnetic_order": "antiferromagnetic"}, "notes_on_the_results": {"notes": ["By Löwdin's projections, Mn1's d orbitals hold 5.19 electrons, and dxy + dx²−y² − (dxz + dyz)/2 − dz² is +0.02, with z along the axis of Vzz; Mn2's d orbitals hold 5.21 electrons, and dxy + dx²−y² − (dxz + dyz)/2 − dz² is −0.03, with z along the axis of Vzz. These counts move charge from anions to cations, so they compare only between sites with like neighbours, and to about 0.03 electron. A positive imbalance makes Vzz more positive, but uneven p orbitals, which aren't counted, often outweigh it.", "Where the asymmetry is near 1, Vzz's sign and axis say little."]}, "run_times": {"this_property": ["r²SCAN+rVV10 single point with electric field gradients (98 atoms, 48 k-points, spin-polarised): 2.6 min on 16 vCPUs (AMD EPYC).", "r²SCAN+rVV10 single point (98 atoms, 48 k-points, spin-polarised): 3.1 min on 16 vCPUs (AMD EPYC).", "Together these used 91 vCPU-minutes."]}}